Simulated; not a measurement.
{"material": "amorphous La₀.₆Sc₀.₄O₁.₅ on SiGe", "family": "amorphous insulators on silicon, germanium and other cubic channels", "design": {"channel": "SiGe", "host": "La", "guest": "Sc", "share": 0.4, "nitrogen": 0}, "what": "band alignment of amorphous La₀.₆Sc₀.₄O₁.₅ and SiGe(001), as the mean of 10 stacks", "method": "A stack is periodic, with two abrupt interfaces on SiGe(001), and has no native oxide, interlayer, hydrogen or fixed charge. The insulator has just enough extra anions to take the electrons of the faces' cut bonds. The channel is an unstrained, ordered cell of eight atoms, and not a random alloy. The insulator was melted and quenched between the faces by the learned potential PET-MAD, with every mass set to 25 u, under restraints that keep the channel whole, its back bonds free of anions, the anions apart and the film unpolarised. Then r²SCAN relaxed it for up to about eight steps at one k-point, with the channel's inner planes held, and lined up the two sides by the potentials at their atoms. The insulator's edges are medians over 6 cells of the glass alone, which PET-MAD quenched and r²SCAN relaxed. They are from PBE0 with 1/ε∞ of exact exchange, in one snapshot of PET-MAD's zero-point and 300 K vibrations. The channel's edges are HSE06's at r²SCAN's lattice, with the valence edge raised as spin–orbit coupling raises r²SCAN's. The code is our DFT code, but for the channel's lattice and spin–orbit shift and the glass's ε∞, which are VASP's. The optical permittivity is from r²SCAN in VASP.", "check_against_measurements": {"summary": "This method failed its check, against internal photoemission from one group on 12 channels and photoemission from seven groups on silicon. Between channels, a change in the insulator's conduction edge over the channel's valence edge was 0.68 eV off (root mean square), where 0.5 was allowed and predicting no change gives 0.70. A change of insulator was 0.69 eV off for electrons, against 0.64, and 0.87 for holes, against 0.92. Without silica, both were about twice as far off as predicting no change. Against internal photoemission, the conduction edges of insulators other than silica lay 0.5 eV too low on silicon, on average, and 0.5 eV too high on germanium. Barriers for holes were 0.7 eV too high on average, and Al₂O₃'s and HfO₂'s on silicon 0.9 to 2.3 eV too high. Nine of the alloy channels weren't compared, SiGe among them. The channel's gap, which the barrier for electrons subtracts, is unchecked, as are the density, the permittivity and the bonds.", "properties": {}}, "caveats": ["The potential feels no long-range field, and it sets where the ions near the interface end up, and so the interface's dipole. Melting eight pairs again in r²SCAN moved their mean barriers by up to 0.7 eV, and the standard errors leave that out.", "A stack has a gap if r²SCAN gives it over 0.3 eV at its one k-point. The others are averaged in, and the mean is unsound if they are the majority.", "By our own rule, a cell is partly crystallised if its cations' strongest Bragg peak is over half a perfect crystal's. Glassy ones have 0.15 to 0.4 of it, and some lie between.", "The hybrid's gaps of these glasses can miss those of real films by about 2 eV either way. Silica's is 9.9 eV against a measured 8.9 (Afanas'ev and Stesmans, 2000)."], "percent_of_stacks_with_a_gap": 70.0, "channel_gap_ev": 0.881, "values": {"electron_barrier_ev": 2.209, "hole_barrier_ev": 2.282, "insulator_gap_ev": 5.372, "density_g_cm3": 5.268, "optical_permittivity": 4.148}, "standard_errors_of_sampling": {"electron_barrier_ev": 0.13, "hole_barrier_ev": 0.116, "insulator_gap_ev": 0.073, "density_g_cm3": 0.041, "optical_permittivity": 0.031}, "standard_deviation_between_stacks_ev": 0.357, "with_the_glass_edges_from": {"r2scan": {"electron_barrier_ev": 1.734, "hole_barrier_ev": 1.41}, "hse06": {"electron_barrier_ev": 2.077, "hole_barrier_ev": 2.081}, "dielectric_dependent_pbe0_at_rest": {"electron_barrier_ev": 2.4, "hole_barrier_ev": 2.422}}, "partly_crystallised_but_counted_with_the_rest": {"stacks": "0 of 10", "cells_of_the_glass": "1 of 6"}, "definitions": "The barrier for holes is the channel's valence edge less the insulator's, and that for electrons is the insulator's conduction edge less the channel's. By our own rule, the glass's valence edge passes over one filled level for every 20 anions, which in oxides usually puts it 0.2 to 0.7 eV under the highest, and with nitrogen can put it further. Its conduction edge passes over up to as many empty levels that are spread over fewer than ten atoms.", "run_times": ["r²SCAN and HSE06 on the channel's crystal in our DFT code (8 atoms): 40 s on 16 vCPUs (AMD EPYC).", "melt, quench and vibrations of the glass with PET-MAD, 6 runs (100 atoms): 939 to 1,345 s each on 4 vCPUs (Intel Xeon).", "r²SCAN relaxation of the glass in our DFT code, 6 runs (100 atoms): 107 to 653 s each on 16 vCPUs (AMD EPYC, Intel Xeon).", "levels of the glass in our DFT code, once with HSE06 and twice with dielectric-dependent PBE0, 6 runs (100 atoms): 253 to 316 s each on 16 vCPUs (AMD EPYC).", "melt and quench of the insulator on the channel with PET-MAD, 10 runs (214 atoms): 508 to 1,032 s each on 16 vCPUs (AMD EPYC, Intel Xeon).", "r²SCAN relaxation of the stack in our DFT code, 10 runs (214 atoms): 209 to 1,281 s each on 16 vCPUs (AMD EPYC, Intel Xeon)."]}